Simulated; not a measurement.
{"formula": "Ag3VO4", "space_group": "C2/c", "property": "formation and cohesive energy", "units": {"formation energy": "eV per atom", "cohesive energy": "eV per atom"}, "notes": ["The measured volume is a single paper's, mostly at room temperature, and other papers' can differ from it by 1 or 2%.", "These energies are for 0 K, without zero-point motion, and without spin–orbit coupling unless their method names it.", "The starting structure is a measured one from the Crystallography Open Database, with 16 atoms in the primitive cell.", "The ground states with a U are in PBE+U (U = 2.4 eV on V).", "A method without structure_from relaxed the crystal itself. Its time sums all of its runs on this crystal, with any search of magnetic orders. A method with structure_from starts from that ground state, whose runs its time leaves out, and so does one with relaxed_again_from, which then relaxes the crystal by its own method. Runs on elements and free atoms, which many crystals share, are mostly left out too. Machines differ, so like runs' times can differ severalfold. K-points are counted before symmetry."], "calculated": {"the local density approximation": [{"method": "LDA", "program": "our DFT code", "notes": ["Its PAW files were made for PBE, and in tests two programs' LDA formation energies typically differed by 0.01 eV per atom, and by 0.02 in oxides."], "values": {"formation energy": -1.262}, "vCPU_hours": 0.35, "longest_run": "Our DFT code, LDA single point (16 atoms, 64 k-points, spin-polarised, light settings): 55 s on 4 vCPUs (Intel Xeon)"}], "GGAs": [{"method": "BLYP", "program": "our DFT code", "values": {"formation energy": -1.271}, "vCPU_hours": 0.14, "longest_run": "Our DFT code, BLYP relaxation (16 atoms, 50 k-points, 10 steps): 36 s on 4 vCPUs (Intel Xeon)"}, {"method": "PBE", "program": "VASP 6.6.1", "values": {"formation energy": -1.119}}, {"method": "PBE", "program": "our DFT code", "values": {"formation energy": -1.118}, "vCPU_hours": 0.19, "longest_run": "Our DFT code, PBE single point with band energies (16 atoms, 50 k-points, bands at 25 k-points): 27 s on 4 vCPUs (Intel Xeon)"}, {"method": "PBEsol", "program": "our DFT code", "values": {"formation energy": -1.105}, "vCPU_hours": 0.3, "longest_run": "Our DFT code, PBEsol single point (16 atoms, 192 k-points): 28 s on 4 vCPUs (Intel Xeon)"}, {"method": "PBEsol", "program": "VASP 6.6.1", "values": {"formation energy": -1.112}}, {"method": "revPBE", "program": "our DFT code", "values": {"formation energy": -1.049}, "vCPU_hours": 0.14, "longest_run": "Our DFT code, revPBE relaxation (16 atoms, 50 k-points, 9 steps): 24 s on 4 vCPUs (Intel Xeon)"}, {"method": "RPBE", "program": "our DFT code", "values": {"formation energy": -1.063}, "vCPU_hours": 0.17, "longest_run": "Our DFT code, RPBE relaxation (16 atoms, 50 k-points, 10 steps): 31 s on 4 vCPUs (Intel Xeon)"}], "GGAs with dispersion forces": [{"method": "BEEF-vdW", "program": "VASP 6.6.1", "values": {"formation energy": -1.161}}, {"method": "optB86b-vdW", "program": "VASP 6.6.1", "values": {"formation energy": -1.197}}, {"method": "optB88-vdW", "program": "VASP 6.6.1", "values": {"formation energy": -1.277}}, {"method": "PBE+D3", "program": "our DFT code", "values": {"formation energy": -1.071}, "vCPU_hours": 0.35, "longest_run": "Our DFT code, PBE+D3 single point (16 atoms, 64 k-points, spin-polarised, light settings): 52 s on 4 vCPUs (Intel Xeon)"}, {"method": "rev-vdW-DF2", "program": "VASP 6.6.1", "values": {"formation energy": -1.196}}, {"method": "revPBE+D3", "program": "our DFT code", "values": {"formation energy": -0.958}, "vCPU_hours": 0.34, "longest_run": "Our DFT code, revPBE+D3 single point (16 atoms, 64 k-points, spin-polarised, light settings): 50 s on 4 vCPUs (Intel Xeon)"}, {"method": "rVV10", "program": "VASP 6.6.1", "values": {"formation energy": -1.254}}, {"method": "vdW-DF-cx", "program": "VASP 6.6.1", "values": {"formation energy": -1.134}}, {"method": "vdW-DF2", "program": "VASP 6.6.1", "values": {"formation energy": -1.417}}, {"method": "vdW-DF3-opt2", "program": "VASP 6.6.1", "values": {"formation energy": -1.216}}], "meta-GGAs": [{"method": "LAK", "program": "VASP 6.6.1", "values": {"formation energy": -1.424}, "notes_on_the_results": {"notes": ["Its formation energy is from fcc Ag (space group Fm-3m), bcc V (space group Im-3m, antiferromagnetic in LAK, unlike the real metal) and O₂ molecules."]}}, {"method": "MS2", "program": "VASP 6.6.1", "values": {"formation energy": -1.085}}, {"method": "revTPSS", "program": "VASP 6.6.1", "notes": ["In our tests this functional took one or more elements, which it isn't run on, to energies that seem too low by over 0.1 eV per atom. A compound could do the same."], "values": {"formation energy": -1.01}}, {"method": "r²SCAN", "program": "our DFT code", "values": {"formation energy": -1.264, "cohesive energy": 4.34}, "vCPU_hours": 0.21, "longest_run": "Our DFT code, r²SCAN single point (16 atoms, 50 k-points, spin-polarised): 18 s on 4 vCPUs (AMD EPYC)"}, {"method": "r²SCAN", "program": "VASP 6.6.1", "values": {"formation energy": -1.273, "cohesive energy": 4.33}}, {"method": "r²SCAN", "program": "ABINIT 10.8.3", "notes": ["With this program's PAW files, the formation energies of some oxides, nitrides and fluorides lay 0.04 to 0.07 eV per atom from another program's in tests."], "values": {"formation energy": -1.237}}, {"method": "r²SCAN+D3", "program": "our DFT code", "values": {"formation energy": -1.245}, "vCPU_hours": 0.29, "longest_run": "Our DFT code, r²SCAN+D3 single point (16 atoms, 30 k-points, spin-polarised, light settings): 25 s on 4 vCPUs (Intel Xeon)"}, {"method": "r²SCAN+D4", "program": "our DFT code", "values": {"formation energy": -1.285}, "vCPU_hours": 0.26, "longest_run": "Our DFT code, r²SCAN+D4 single point with band energies (16 atoms, 50 k-points, bands at 98 k-points): 20 s on 16 vCPUs (Intel Xeon)"}, {"method": "r²SCAN+rVV10", "program": "our DFT code", "values": {"formation energy": -1.275, "cohesive energy": 4.5}, "vCPU_hours": 0.36, "longest_run": "Our DFT code, r²SCAN+rVV10 single point with band energies (16 atoms, 50 k-points, bands at 15 k-points): 27 s on 4 vCPUs (Intel Xeon)"}, {"method": "SCAN", "program": "VASP 6.6.1", "values": {"formation energy": -1.267}, "notes_on_the_results": {"notes": ["Its formation energy is from fcc Ag (space group Fm-3m), bcc V (space group Im-3m, ferromagnetic in SCAN, unlike the real metal) and O₂ molecules."]}}], "functionals with a Hubbard U": [{"method": "PBE+U", "program": "our DFT code", "is_fitted_to_such_measurements": true, "notes": ["The reference energies of O₂, F₂, Cl₂ and each metal with a U, and most values of U, were fitted to measured formation enthalpies, which may have included this crystal's."], "values": {"formation energy": -1.226}, "vCPU_hours": 0.22, "longest_run": "Our DFT code, PBE+U single point (16 atoms, 192 k-points): 29 s on 4 vCPUs (Intel Xeon)"}], "hybrid functionals": [{"method": "B3LYP", "program": "our DFT code", "values": {}, "vCPU_hours": 1.2, "longest_run": "Our DFT code, B3LYP relaxation (16 atoms, 24 k-points, 12 steps): 2.0 min on 16 vCPUs (Intel Xeon)"}, {"method": "HSE06", "program": "our DFT code", "values": {"formation energy": -1.156}, "vCPU_hours": 1.3, "longest_run": "Our DFT code, HSE06 relaxation (16 atoms, 24 k-points, 9 steps): 3.0 min on 16 vCPUs (Intel Xeon)", "notes_on_the_results": {"notes": ["Its formation energy is from fcc Ag (space group Fm-3m), bcc V (space group Im-3m, ferromagnetic in the lowest state that our search found in HSE06, unlike the real metal; the moments lower it by about 35 meV per atom) and O₂ molecules."]}}, {"method": "HSE06+D3", "program": "our DFT code", "values": {"formation energy": -1.061}, "vCPU_hours": 1.0, "longest_run": "Our DFT code, HSE06+D3 relaxation (16 atoms, 24 k-points, 8 steps): 68 s on 16 vCPUs (Intel Xeon)", "notes_on_the_results": {"notes": ["Its formation energy is from fcc Ag (space group Fm-3m), bcc V (space group Im-3m, ferromagnetic in the lowest state that our search found in HSE06+D3, unlike the real metal; the moments lower it by about 35 meV per atom) and O₂ molecules."]}}, {"method": "HSEsol", "program": "our DFT code", "values": {"formation energy": -1.154}, "vCPU_hours": 2.0, "longest_run": "Our DFT code, HSEsol relaxation (16 atoms, 24 k-points, 6 steps): 4.3 min on 16 vCPUs (Intel Xeon)", "notes_on_the_results": {"notes": ["Its formation energy is from fcc Ag (space group Fm-3m), bcc V (space group Im-3m, ferromagnetic in the lowest state that our search found in HSEsol, unlike the real metal) and O₂ molecules."]}}, {"method": "PBE0", "program": "our DFT code", "values": {}, "vCPU_hours": 1.4, "longest_run": "Our DFT code, PBE0 relaxation (16 atoms, 24 k-points, 10 steps): 3.0 min on 16 vCPUs (Intel Xeon)"}, {"method": "r²SCAN0", "program": "our DFT code", "values": {}, "vCPU_hours": 1.2, "longest_run": "Our DFT code, r²SCAN0 relaxation (16 atoms, 24 k-points, 10 steps): 2.1 min on 16 vCPUs (Intel Xeon)"}, {"method": "r²SCANh", "program": "our DFT code", "values": {}, "vCPU_hours": 0.73, "longest_run": "Our DFT code, r²SCANh relaxation (16 atoms, 24 k-points, 7 steps): 55 s on 16 vCPUs (Intel Xeon)"}]}, "without_a_value": [{"methods": ["AM05 in VASP"], "why": "It ran, and gave no value of this that we count. Its report says: Elemental O couldn't be calculated in AM05, so there is no formation energy."}, {"methods": ["r²SCAN-L in VASP"], "why": "Our set-up doesn't run it."}, {"methods": ["OFR2 in VASP"], "why": "Our set-up doesn't run it."}]}